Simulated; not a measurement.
{"title": "Selective deposition: binding and first reactions of SiH₃Me [methylsilane] on Si(100)-(2×1), with one H on each dimer atom", "notation": "A star marks what is bound to the surface. Me is methyl.", "series": [{"series": "Selective deposition: SiH₃Me [methylsilane] on each surface", "what_changes": "the surface"}, {"series": "Selective deposition: each precursor on Si(100)-(2×1), with one H on each dimer atom", "what_changes": "the precursor"}], "method": {"slab": "The slab was cut from the bulk crystal, with 7 atomic layers and an H-capped back. The lowest 2 layers and their H are held. For this record DFT relaxed all but the 32 held atoms of the slab's 80 (Si₅₆H₂₄), in a periodic cell of 10.87 by 10.87 Å at 90° (1.18 nm²) that is 27.5 Å high.", "dft": "Plane-wave PAW DFT, with a cutoff of 510 eV (around which the plane waves fade out), a 2×2 mesh of k-points shifted from Γ by 0.5 and 0.5 of a step, Gaussian smearing of 0.01 eV and a dipole correction. Each gas is one molecule in a box, at the same cutoff. Structures were converged on r²SCAN+rVV10's own forces, to 0.03 eV/Å unless a doubt says otherwise, by our optimiser, in which a learned potential only chooses the next point. Each energy is then a single point with a search for lower electronic states, magnetic ones included. The values in HSE06-D3(BJ), optB88-vdW, rev-vdW-DF2 and ωB97M-V are such single points on r²SCAN+rVV10's structures, and not those methods' own minima or saddles. ωB97M-V was run only where r²SCAN+rVV10 gives the slab a gap of over 1.2 eV in all the states concerned.", "search_for_poses": "Poses of the whole molecule were proposed by the learned potential PET-MAD-S 1.6.0 and another learned potential, from 240 starts and by brief heating. DFT relaxed 6 of the lowest. The bound state is the lowest that stayed whole, of those and of the reactions' own starts, and a lower one may exist.", "search_for_reactions": "The sorts of reaction were chosen by rule, from the molecule's groups and the face's sites. Each was searched with the potential PET-MAD (PET-MAD-S 1.6, learned from r²SCAN without spin), with D3(BJ) added, from many docked starts at a few sites of each kind and from the lowest poses, by climbing from half-made bonds and by driving them. A second search with a learned potential proposed further paths. DFT followed the likeliest paths of the likeliest sorts, going by their tops and by how firmly their products are held. A product is its own path's, and a lower one may lie at another site. A saddle has a negative curvature in DFT, and was followed down on both sides. No barrier was searched for between the gas, the bound state and a path's own start. A lower path, or another reaction altogether, may exist.", "warnings": "The optimiser's points go through the program's interface for dynamics, which can warn of a trajectory's energy whenever the search jumps to an unrelated structure. A real change of electronic state at a given structure shows against its single point, and is then listed as a doubt.", "states": "All of these are r²SCAN+rVV10's, unless a key names another method. An atom's number is its place in the cell, and a bonded neighbour is any atom within about 1.3 times the sum of the covalent radii, which at a saddle can be a mere contact. Energies count from the surface before the step, with any arriving gas far away. An imaginary wavenumber is from DFT's curvature along a direction that the optimiser's model gave, so its size is a lower limit. Bader's charges are left out where their basins were doubtful, and on a slab with covalent bonds between like atoms, where their signs can mislead. Löwdin's are on another scale, and are too positive by the electrons that their orbitals miss, as their mean shows. A slab's gap and edges are those of the whole thin slab at its k-points, surface states and underside included, so they aren't the material's own. Those points omit Γ, so they can overstate even the slab's gap, and serve only to compare states. Where a molecule has no bound empty level, its LUMO is a state of its box. The dipole is the whole cell's, and is positive where its positive end is on top. Lists of vibrations hold the other atoms still, and so can give a smaller imaginary one. Positions are those of the molecule and the atoms that hold it, with the vacuum along +z."}, "known_errors": ["This method's transition states missed our check against measurements: r²SCAN+rVV10 put 18 of 19, mostly of small molecules on silicon and metals, lower against the gas than experiments do, and was off by 0.38 eV on average (76% of their mean size, or 3.7 decades in a rate at 250 °C), and rev-vdW-DF2 by 0.30 eV (59%). A second check judged r²SCAN+rVV10's mean errors by pass marks that we fixed beforehand. Its measurements are mostly of small molecules, and its desorptions mostly of weakly bound ones, near 200 K. The 55 free-energy barriers to desorption from metals were 22% off, mostly too high, which passes, but is no better than guessing one value for all (rev-vdW-DF2 was 30% off, mostly too low, and misses). Without Au and Ag r²SCAN+rVV10's error is 32%, which would miss. The 31 on bare oxides and graphite were 18% off, which passes (rev-vdW-DF2 was 29% off, and misses). The 20 prefactors of desorption were 1.5 decades off, mostly too high, which only just passes, but is no better than guessing one value for all. The 16 free-energy barriers to a first reaction on metals were 26% off, mostly too low, which misses (rev-vdW-DF2 was 26% off, mostly too low, and misses). The 14 free-energy barriers to a layer's decomposition on metals were 51% off, mostly too high, which misses, and is no better than guessing one value for all (rev-vdW-DF2 was 50% off, and misses). The worst was four times too high, in a perfect layer that left its fragments no free site, and 3 more layers gave no value. The 10 chances that a precursor reacts at a collision were 4.2 decades off, too high in 8, which misses, and is no better than guessing one value for all (rev-vdW-DF2 was 4.0 decades off, too high in 8, and misses). About half of those references are our estimates from the dose that saturates a face, whereas the calculation is for its best site. The 12 chances that H₂ or CH₄ reacts at a collision with a metal were 1.6 decades off, too high in 12, which passes (rev-vdW-DF2 was 1.0 decades off, too high in 10, and passes). The 43 full layers' densities were 27% off, which misses. On metals the outcome was right for 42 of 43 molecules that react on heating, and 18 of 27 that leave whole, which misses. Another 5 of its slowest cases hadn't ended. No rate was checked for a precursor of Mo, Ru or Hf, on a native oxide, or for any precursor on a layer.", "In r²SCAN+rVV10, 39 bound states moved by 0.02 eV on average (1% of the binding), and by 0.2 eV at most. The tops of 34 fastest reactions moved by 0.11 eV (11% of the barrier): four were lower by 0.1 to 0.5 eV, and three were higher, the worst by 0.8 and 1.2 eV. Once a slower reaction's top fell by 0.5 eV, which made it the fastest. Both searches share their potentials and their rules for sites, so they can miss the same path.", "Outside the rates, energies are electronic ones, extrapolated to no smearing, with no zero-point, thermal or entropy terms and no spin–orbit coupling. They hold for this slab and coverage, and the slab's size wasn't varied for this case.", "The face is one ideal slab, without steps, defects or impurities other than any that its description names, and it carries one such molecule in each cell.", "These are calculated steps on ideal slabs, and no forecast of whether or where a film grows, even where the methods agree. A rule that we built on such steps called 22 of 50 published cases of selective deposition rightly (44%), where always saying “no selectivity” gets 25.", "Our H-terminated Si(100) is taken to keep all its H, but a dimer's loss of H₂ costs only 2.2 eV on average in r²SCAN+rVV10. So a hot face has some bare dimers, whose reactions are left out, and can outweigh those that are given."], "doubts": ["This is the flat monohydride, whereas a wafer that was last cleaned in HF is rougher and richer in H."], "binding": {"value": {"quantity": "adsorption energy, which is negative where it binds. With its sign turned it's the barrier to desorption, if none lies in the way of adsorption", "eV": {"r²SCAN+rVV10": -0.24, "HSE06-D3(BJ)": -0.36, "optB88-vdW": -0.33, "rev-vdW-DF2": -0.25, "ωB97M-V": -0.33}, "agreement": "The slab's 5 methods with dispersion agree on the sign, and span 0.12 eV, or 50% of r²SCAN+rVV10's value."}, "relaxed_poses_above_the_lowest_in_r²SCAN+rVV10_eV": "0.00, 0.00, 0.02, 0.02, 0.02, 0.04. These are the relaxations' own energies, before any search for a lower magnetic state.", "held_by": "no bond or hydrogen bond, going by distances", "shortest_distances_Å": {"its Si to the face's H": 2.93}, "states": {"the surface alone": {"bonded_neighbours_Å": {"H73": "Si49 1.49", "H78": "Si54 1.49"}, "loewdin_charges_e": {"H73": -0.04, "H78": -0.04, "mean of all atoms": 0.04}, "gap_eV": {"r²SCAN+rVV10": 1.69, "HSE06-D3(BJ)": 2.12}, "band_edges_from_the_vacuum_eV": {"r²SCAN+rVV10": {"highest_filled": -5.24, "lowest_empty": -3.56}, "HSE06-D3(BJ)": {"highest_filled": -5.49, "lowest_empty": -3.37}}, "dipole_e_Å": 0.04}, "the free molecule": {"bonded_neighbours_Å": {"Si81": "H82 1.48, H84 1.48, H83 1.48, C85 1.87"}, "loewdin_charges_e": {"Si81": 0.74, "mean of all atoms": 0.04}, "homo_lumo_gap_eV": {"r²SCAN+rVV10": 8.06, "HSE06-D3(BJ)": 8.33}}, "the bound molecule": {"bonded_neighbours_Å": {"H73": "Si49 1.49", "H78": "Si54 1.49", "Si81": "H83 1.48, H82 1.49, H84 1.49, C85 1.87"}, "loewdin_charges_e": {"H73": -0.06, "H78": -0.06, "Si81": 0.71, "mean of all atoms": 0.04}, "gap_eV": {"r²SCAN+rVV10": 1.68, "HSE06-D3(BJ)": 2.12}, "dipole_e_Å": 0.13}}, "vibrations": {"method": "r²SCAN+rVV10, harmonic, with imaginary wavenumbers written as negative", "moving_atoms": "CH6Si", "zero_point_energy_less_the_reactants_eV": 0.03, "wavenumbers_per_cm": [3114, 3110, 3027, 2213, 2208, 2184, 1451, 1450, 1271, 952, 942, 924, 876, 874, 703, 535, 527, 246, 149, 108, 87, 52, 40, 27]}, "positions_Å": "Si49 3.24 4.92 14.94; Si54 -0.52 8.68 14.94; H73 2.90 5.29 16.35; H78 -0.15 8.34 16.34; Si81 0.38 5.75 17.77; H82 0.97 4.50 18.31; H83 1.41 6.82 17.86; H84 0.07 5.53 16.33; C85 -1.15 6.23 18.72; H86 -0.91 6.42 19.76; H87 -1.61 7.13 18.30; H88 -1.90 5.43 18.68"}, "reactions": [{"sort": "scission of its Si–H bond", "equation": "SiH₃Me → SiH₂Me* + H*, opening one of the face's Si–Si bonds", "reacting_bonds": {"where_the_path's_search_began": "with the molecule's Si brought to a SiH bonded to three Si, and its H to a SiH bonded to three Si, across the bond between those", "bonds_to_form": ["Si81–Si49", "H82–Si52"], "bonds_to_break": ["Si81–H82", "Si49–Si52"]}, "outcome": "One saddle was found on the path.", "values": [{"quantity": "barrier, from the bound molecule to the highest saddle", "eV": {"r²SCAN+rVV10": 2.28, "HSE06-D3(BJ)": 2.23, "optB88-vdW": 2.17, "rev-vdW-DF2": 2.15, "ωB97M-V": 2.37}, "agreement": "The slab's 5 methods with dispersion span 0.22 eV, or 10% of r²SCAN+rVV10's value."}, {"quantity": "energy of the highest saddle, from the reactants apart", "eV": {"r²SCAN+rVV10": 2.04, "HSE06-D3(BJ)": 1.87, "optB88-vdW": 1.84, "rev-vdW-DF2": 1.9, "ωB97M-V": 2.04}, "agreement": "The slab's 5 methods with dispersion agree on the sign, and span 0.20 eV, or 10% of r²SCAN+rVV10's value."}, {"quantity": "reaction energy with all the products on the surface, from the reactants apart", "eV": {"r²SCAN+rVV10": -0.25, "HSE06-D3(BJ)": -0.38, "optB88-vdW": -0.36, "rev-vdW-DF2": -0.25, "ωB97M-V": -0.32}, "agreement": "The slab's 5 methods with dispersion agree on the sign, and span 0.13 eV, or 52% of r²SCAN+rVV10's value."}], "states": [{"state": "the path's start", "is": "a minimum", "energy_eV": -0.18, "lengths_Å": {"Si81–Si49": 4.16, "H82–Si52": 3.1, "Si81–H82": 1.49, "Si49–Si52": 2.41}, "bonded_neighbours_Å": {"Si49": "H73 1.49, Si41 2.35, Si48 2.36, Si52 2.41", "Si52": "H76 1.49, Si44 2.35, Si43 2.36, Si49 2.41", "Si81": "H84 1.48, H82 1.49, H83 1.49, C85 1.87", "H82": "Si81 1.49"}, "loewdin_charges_e": {"Si49": 0.15, "Si52": 0.15, "Si81": 0.74, "H82": -0.13, "mean of all atoms": 0.04}, "gap_eV": {"r²SCAN+rVV10": 1.69, "HSE06-D3(BJ)": 2.12}, "dipole_e_Å": 0.14}, {"state": "the saddle", "is": "a saddle", "energy_eV": 2.04, "lengths_Å": {"Si81–Si49": 3.17, "H82–Si52": 1.64, "Si81–H82": 1.57, "Si49–Si52": 3.44}, "angles_deg": {"H82–Si81–Si49": 80, "Si52–Si49–Si81": 54, "Si81–H82–Si52": 141, "Si49–Si52–H82": 70}, "imaginary_wavenumber_per_cm": 230, "bonded_neighbours_Å": {"Si49": "H73 1.51, Si48 2.35, Si41 2.35", "Si52": "H76 1.51, H82 1.64, Si43 2.33, Si44 2.33", "Si81": "H84 1.47, H83 1.50, H82 1.57, C85 1.86", "H82": "Si81 1.57, Si52 1.64"}, "loewdin_charges_e": {"Si49": -0.21, "Si52": 0.4, "Si81": 0.87, "H82": -0.11, "mean of all atoms": 0.04}, "gap_eV": {"r²SCAN+rVV10": 1.28, "HSE06-D3(BJ)": 1.72}, "dipole_e_Å": 0.4}, {"state": "the path's end", "is": "a minimum", "energy_eV": -0.25, "lengths_Å": {"Si81–Si49": 2.36, "H82–Si52": 1.49, "Si81–H82": 2.66, "Si49–Si52": 4.13}, "bonded_neighbours_Å": {"Si49": "H73 1.50, Si41 2.36, Si81 2.36, Si48 2.36", "Si52": "H82 1.49, H76 1.49, Si43 2.34, Si44 2.35", "Si81": "H83 1.49, H84 1.49, C85 1.87, Si49 2.36", "H82": "Si52 1.49"}, "loewdin_charges_e": {"Si49": 0.09, "Si52": 0.27, "Si81": 0.6, "H82": -0.09, "mean of all atoms": 0.04}, "gap_eV": {"r²SCAN+rVV10": 1.74, "HSE06-D3(BJ)": 2.18}, "dipole_e_Å": 0.14}], "vibrations_at_its_top": {"method": "r²SCAN+rVV10, harmonic, with imaginary wavenumbers written as negative", "moving_atoms": "CH8Si3", "zero_point_energy_less_the_reactants_eV": -0.03, "wavenumbers_per_cm": [3139, 3105, 3023, 2267, 2138, 2086, 2035, 1968, 1438, 1433, 1267, 1024, 943, 849, 815, 775, 716, 665, 654, 618, 560, 533, 458, 374, 359, 314, 275, 267, 170, 157, 113, 76, 65, 46, 20, -246]}, "positions_Å": {"the saddle": "Si41 4.09 6.68 13.77; Si43 3.96 1.38 13.68; Si44 6.78 4.20 13.70; Si48 1.46 4.07 13.77; Si49 3.14 5.01 15.12; Si52 5.57 2.58 14.86; H73 2.35 5.84 16.11; H76 6.58 1.61 15.39; Si81 4.82 3.81 17.52; H82 5.09 2.73 16.42; H83 5.79 3.19 18.48; H84 5.35 5.14 17.18; C85 3.09 3.55 18.16; H86 3.15 3.26 19.22; H87 2.48 4.44 18.05; H88 2.61 2.74 17.62", "the path's end": "Si41 4.12 6.76 13.74; Si43 4.03 1.37 13.71; Si44 6.76 4.12 13.72; Si48 1.42 4.03 13.77; Si49 2.55 5.63 15.08; Si52 5.44 2.69 15.03; H73 1.47 6.67 15.21; H76 6.33 1.81 15.85; Si81 3.22 5.32 17.31; H82 4.62 3.48 15.98; H83 4.71 5.37 17.40; H84 2.70 6.52 18.02; C85 2.55 3.77 18.13; H86 2.90 3.71 19.16; H87 1.46 3.79 18.14; H88 2.88 2.87 17.61"}}, {"sort": "exchange of its H with the face's Si–H", "equation": "Si–H* + SiH₃Me → Si–SiH₂Me* + H₂", "reacting_bonds": {"where_the_path's_search_began": "at a SiH bonded to three Si, with that group's own hydrogen", "bonds_to_form": ["H73–H83", "Si81–Si49"], "bonds_to_break": ["Si49–H73", "Si81–H83"]}, "outcome": "One saddle was found on the path.", "values": [{"quantity": "barrier, from the bound molecule to the highest saddle", "eV": {"r²SCAN+rVV10": 2.36, "HSE06-D3(BJ)": 2.27, "optB88-vdW": 2.28, "rev-vdW-DF2": 2.19}, "agreement": "The slab's 4 methods with dispersion span 0.17 eV, or 7% of r²SCAN+rVV10's value."}, {"quantity": "energy of the highest saddle, from the reactants apart", "eV": {"r²SCAN+rVV10": 2.12, "HSE06-D3(BJ)": 1.91, "optB88-vdW": 1.95, "rev-vdW-DF2": 1.94}, "agreement": "The slab's 4 methods with dispersion agree on the sign, and span 0.21 eV, or 10% of r²SCAN+rVV10's value."}, {"quantity": "reaction energy with all the products on the surface, from the reactants apart", "eV": {"r²SCAN+rVV10": -0.24, "HSE06-D3(BJ)": -0.39, "optB88-vdW": -0.35, "rev-vdW-DF2": -0.3}, "agreement": "The slab's 4 methods with dispersion agree on the sign, and span 0.15 eV, or 63% of r²SCAN+rVV10's value."}, {"quantity": "reaction energy with the by-product in the gas, from the reactants apart", "eV": {"r²SCAN+rVV10": -0.2, "HSE06-D3(BJ)": -0.32, "optB88-vdW": -0.29, "rev-vdW-DF2": -0.25}, "agreement": "The slab's 4 methods with dispersion agree on the sign, and span 0.12 eV, or 60% of r²SCAN+rVV10's value."}, {"quantity": "desorption energy of the by-product, which includes the surface's relaxation afterwards, with no barrier searched for", "eV": {"r²SCAN+rVV10": 0.04, "HSE06-D3(BJ)": 0.07, "optB88-vdW": 0.06, "rev-vdW-DF2": 0.05}, "agreement": "The slab's 4 methods with dispersion agree on the sign, and span 0.03 eV, about a value near zero."}], "notes": ["Where two minima follow each other on the path, the saddle between them wasn't located. They can differ in conformation or in bonding."], "states": [{"state": "the saddle", "is": "a saddle", "energy_eV": 2.12, "lengths_Å": {"H73–H83": 0.8, "Si81–Si49": 3.71, "Si49–H73": 2.41, "Si81–H83": 2.1}, "angles_deg": {"Si49–H73–H83": 168, "Si81–H83–H73": 95, "H73–Si49–Si81": 37, "H83–Si81–Si49": 59}, "imaginary_wavenumber_per_cm": 324, "bonded_neighbours_Å": {"Si49": "Si41 2.38, Si48 2.38, Si52 2.42", "H73": "H83 0.80", "Si81": "H82 1.47, H84 1.48, H78 1.67, C85 1.85", "H83": "H73 0.80"}, "loewdin_charges_e": {"Si49": -0.27, "H73": 0.07, "Si81": 0.86, "H83": -0.01, "mean of all atoms": 0.04}, "gap_eV": {"r²SCAN+rVV10": 1.15, "HSE06-D3(BJ)": 1.53}, "dipole_e_Å": 0.41, "other_bonds_since_the_reactants": "H78–Si81 formed"}, {"state": "the path's end", "is": "a minimum", "energy_eV": -0.24, "lengths_Å": {"H73–H83": 0.74, "Si81–Si49": 2.35, "Si49–H73": 3.68, "Si81–H83": 3.55}, "bonded_neighbours_Å": {"Si49": "Si81 2.35, Si41 2.36, Si48 2.36, Si52 2.42", "H73": "H83 0.74", "Si81": "H84 1.49, H82 1.49, C85 1.87, Si49 2.35", "H83": "H73 0.74"}, "loewdin_charges_e": {"Si49": -0.02, "H73": 0.02, "Si81": 0.6, "H83": 0.05, "mean of all atoms": 0.04}, "gap_eV": {"r²SCAN+rVV10": 1.68, "HSE06-D3(BJ)": 2.11}, "dipole_e_Å": 0.14}, {"state": "the surface after the step", "is": "a minimum", "lengths_Å": {"Si81–Si49": 2.35}, "bonded_neighbours_Å": {"Si49": "Si81 2.35, Si41 2.36, Si48 2.36, Si52 2.41", "Si81": "H84 1.49, H82 1.49, C85 1.87, Si49 2.35"}, "loewdin_charges_e": {"Si49": -0.02, "Si81": 0.6, "mean of all atoms": 0.04}, "gap_eV": {"r²SCAN+rVV10": 1.69, "HSE06-D3(BJ)": 2.12}, "band_edges_from_the_vacuum_eV": {"r²SCAN+rVV10": {"highest_filled": -5.11, "lowest_empty": -3.42}, "HSE06-D3(BJ)": {"highest_filled": -5.36, "lowest_empty": -3.24}}, "dipole_e_Å": 0.13}]}], "rates": {"about": "Rates are by transition-state theory, from each named method's energies on r²SCAN+rVV10's structures, with a value for each temperature. The spread is the range of the methods' logarithms. rev-vdW-DF2 and optB88-vdW are close kin, so their agreement shows little. Gases are ideal, with their translation, rigid rotation, symmetry number and spin. Calculated vibrations are r²SCAN+rVV10's harmonic ones, of the whole molecule and of the surface's light atoms that it engages. A small imaginary one counts as real, and any under 50 cm⁻¹ is raised to that. Estimated vibrations come from a rule of ours, which turns a gas's rigid motions into soft vibrations and is fitted to calculated ones, so their prefactors are only typical ones. On 919 calculated states, most of them outside that fit, it misses the free energy's thermal part by 12% on average (about 13-fold in a rate at 280 °C), and by far more with bulky ligands, so it's shifted to match a like calculated state where there is one. Every site is taken to cover 0.2 nm², to match the calculated one, to ignore its neighbours and to trap each molecule that strikes it while it's empty. Desorption follows from that by detailed balance. “At once” marks a constant over kT/h, about 10¹³ s⁻¹, where this theory fails and no spread is given. A reaction's rate is how fast an unreacted site is converted for good, if that were its only reaction. A product can fall back until its by-product leaves, or until a further step uses it up, which is assumed to take a second. Only the time that a site spends unreacted is counted, so a rate can exceed that step's. The rate includes the wait for a molecule, so it can't exceed the collisions, and methods that all reach that limit may still differ on the barrier. Tunnelling, other conformers and a weakly bound molecule's free gliding are left out, so the spread isn't the whole error. These are single steps on an ideal face, and not rates of growth.", "celsius": [150, 250, 350, 450], "gas_pressure_Pa": 10, "log10_collisions_with_a_site_per_second": [4.6, 4.5, 4.5, 4.5], "the_whole_molecule": {"vibrations": "calculated", "entropy_of_adsorption_J_per_mol_K_at_250_C_and_1_bar": -129, "desorption": {"log10_rate_constant_per_second": {"r²SCAN+rVV10": ["at once", "at once", "at once", "at once"], "rev-vdW-DF2": ["at once", "at once", "at once", "at once"], "optB88-vdW": [12.4, 12.9, "at once", "at once"], "HSE06-D3(BJ)": [12.1, 12.6, 13.0, "at once"], "ωB97M-V": [12.4, 12.9, "at once", "at once"]}}, "log10_share_of_sites_taken_if_it_did_not_react": {"r²SCAN+rVV10": [-8.9, -9.2, -9.5, -9.6], "rev-vdW-DF2": [-8.7, -9.1, -9.4, -9.5], "optB88-vdW": [-7.8, -8.4, -8.7, -9.0], "HSE06-D3(BJ)": [-7.5, -8.1, -8.5, -8.8], "ωB97M-V": [-7.8, -8.4, -8.7, -9.0], "spread": [1.4, 1.1, 1.0, 0.8]}}, "reactions": [{"equation": "SiH₃Me → SiH₂Me* + H*, opening one of the face's Si–Si bonds", "vibrations": "calculated", "over_its_transition_state_from_the_bound_molecule": {"log10_prefactor_per_second_at_250_C": 12.9, "arrhenius_activation_energy_eV_at_250_C": {"r²SCAN+rVV10": 2.24, "rev-vdW-DF2": 2.12, "optB88-vdW": 2.14, "HSE06-D3(BJ)": 2.19, "ωB97M-V": 2.33}, "log10_rate_constant_per_second": {"r²SCAN+rVV10": [-13.7, -8.6, -5.2, -2.7], "rev-vdW-DF2": [-12.3, -7.4, -4.2, -1.8], "optB88-vdW": [-12.5, -7.6, -4.3, -1.9], "HSE06-D3(BJ)": [-13.1, -8.2, -4.8, -2.3], "ωB97M-V": [-14.8, -9.5, -5.9, -3.3], "spread": [2.5, 2.1, 1.7, 1.5]}}, "log10_reverse_rate_constant_per_second": {"r²SCAN+rVV10": [-13.4, -8.3, -4.8, -2.2], "rev-vdW-DF2": [-11.8, -6.9, -3.7, -1.3], "optB88-vdW": [-12.4, -7.4, -4.1, -1.6], "HSE06-D3(BJ)": [-13.0, -7.9, -4.5, -2.0], "ωB97M-V": [-14.3, -9.0, -5.4, -2.8], "spread": [2.5, 2.1, 1.7, 1.5]}, "log10_chance_that_a_colliding_molecule_reacts_before_it_leaves": {"r²SCAN+rVV10": [-27.2, -22.4, -19.1, -16.7], "rev-vdW-DF2": [-25.6, -21.1, -18.0, -15.8], "optB88-vdW": [-24.9, -20.5, -17.6, -15.4], "HSE06-D3(BJ)": [-25.2, -20.8, -17.8, -15.6], "ωB97M-V": [-27.2, -22.4, -19.1, -16.7], "spread": [2.3, 1.9, 1.5, 1.3]}, "log10_rate_per_site_per_second_if_it_were_the_only_reaction": {"r²SCAN+rVV10": [-22.6, -17.9, -14.6, -12.3], "rev-vdW-DF2": [-21.0, -16.6, -13.6, -11.4], "optB88-vdW": [-20.3, -16.0, -13.1, -10.9], "HSE06-D3(BJ)": [-20.6, -16.3, -13.3, -11.1], "ωB97M-V": [-22.6, -17.9, -14.7, -12.3], "spread": [2.3, 1.9, 1.6, 1.4]}}, {"equation": "Si–H* + SiH₃Me → Si–SiH₂Me* + H₂", "vibrations": "calculated and estimated", "over_its_transition_state_from_the_bound_molecule": {"log10_prefactor_per_second_at_250_C": 12.4, "log10_rate_constant_per_second": {"r²SCAN+rVV10": [-15.5, -10.2, -6.5, -3.9], "rev-vdW-DF2": [-13.5, -8.5, -5.2, -2.7], "optB88-vdW": [-14.6, -9.4, -5.9, -3.4], "HSE06-D3(BJ)": [-14.5, -9.3, -5.8, -3.3], "spread": [2.0, 1.7, 1.3, 1.2]}}, "log10_rate_per_site_per_second_if_it_were_the_only_reaction": {"r²SCAN+rVV10": [-24.4, -19.4, -16.0, -13.5], "rev-vdW-DF2": [-22.2, -17.7, -14.5, -12.3], "optB88-vdW": [-22.3, -17.8, -14.6, -12.4], "HSE06-D3(BJ)": [-21.9, -17.4, -14.4, -12.1], "spread": [2.5, 2.0, 1.6, 1.4]}}]}, "run_times": ["placing of the adsorbate's starts, by geometry alone: 2 s on 4 vCPUs (Intel Xeon).", "relaxations with a learned potential, and not DFT, 2 runs (88 atoms): 3 to 29 s each on one shared H100.", "anneals by molecular dynamics, and relaxations with a learned potential, and not DFT, 3 runs (86 to 88 atoms): 44 to 46 s each on one shared H100.", "search for poses with the learned potential PET-MAD-S 1.6.0 and D3 (88 atoms): 649 s on 16 vCPUs (Intel Xeon).", "r²SCAN+rVV10 relaxation, with the learned potential PET-MAD choosing the steps, 13 runs (80 to 88 atoms): 32 to 135 s each on 16 vCPUs (AMD EPYC, Intel Xeon).", "r²SCAN+rVV10 single point, with a search for lower electronic states, 15 runs (80 to 88 atoms): 46 to 219 s each on 16 vCPUs (AMD EPYC, Intel Xeon).", "r²SCAN+rVV10 relaxation of a molecule in the DFT code, with the learned potential PET-MAD choosing the steps, 2 runs (2 to 8 atoms): 35 to 48 s each on 8 vCPUs (Intel Xeon).", "r²SCAN+rVV10 single point of a molecule in the DFT code, with a search for lower electronic states, 2 runs (2 to 8 atoms): 46 to 48 s each on 8 vCPUs (Intel Xeon).", "search for the step's paths with the learned potential PET-MAD and D3(BJ), 2 runs (88 atoms): 2,064 to 3,026 s each on 16 vCPUs (AMD EPYC).", "first guesses at the step's saddles with the learned potential PET-MAD and D3(BJ), 2 runs (88 atoms): 191 to 207 s each on 16 vCPUs (AMD EPYC, Intel Xeon).", "searches for saddles and their ends with a learned potential, and not DFT, 6 runs (88 atoms): 33 to 213 s each on one shared H100.", "turning groups about their bonds, with no energies, 2 runs: 2 to 3 s each on 4 vCPUs (AMD EPYC).", "checks of the proposed structures with the learned potential PET-MAD and D3(BJ), 2 runs (88 atoms): 52 to 71 s each on 8 vCPUs (AMD EPYC).", "r²SCAN+rVV10 search for saddles and their ends in the DFT code, with the learned potential PET-MAD choosing the steps, 2 runs (88 atoms): 530 to 1,953 s each on 32 vCPUs (AMD EPYC, Intel Xeon).", "rev-vdW-DF2 single point of a molecule in the DFT code, with a search for lower electronic states, 2 runs (2 to 8 atoms): 27 to 67 s each on 8 vCPUs (Intel Xeon).", "optB88-vdW single point of a molecule in the DFT code, with a search for lower electronic states, 2 runs (2 to 8 atoms): 29 to 63 s each on 8 vCPUs (Intel Xeon).", "HSE06-D3(BJ) single point of a molecule in the DFT code, with a search for lower electronic states, 2 runs (2 to 8 atoms): 27 to 83 s each on 8 vCPUs (Intel Xeon).", "ωB97M-V single point of a molecule in the DFT code, with a search for lower electronic states (8 atoms): 57 s on 8 vCPUs (AMD EPYC).", "rev-vdW-DF2 single point, with a search for lower electronic states, 2 runs (80 to 88 atoms): 33 to 39 s each on 16 vCPUs (AMD EPYC).", "optB88-vdW single point, with a search for lower electronic states, 2 runs (80 to 88 atoms): 29 to 85 s each on 16 vCPUs (AMD EPYC, Intel Xeon).", "HSE06-D3(BJ) single point, with a search for lower electronic states (80 atoms): 22 s on one H200.", "ωB97M-V single point, with a search for lower electronic states (80 atoms): 34 s on one H200.", "rev-vdW-DF2 single points on 3 structures in the DFT code, with a search for lower electronic states (88 atoms): 174 s on 16 vCPUs (Intel Xeon).", "optB88-vdW single points on 3 structures in the DFT code, with a search for lower electronic states (88 atoms): 132 s on 16 vCPUs (AMD EPYC).", "HSE06-D3(BJ) single points on 3 structures in the DFT code, with a search for lower electronic states (88 atoms): 832 s on 16 vCPUs (AMD EPYC).", "ωB97M-V single points on 3 structures in the DFT code, with a search for lower electronic states (88 atoms): 2,562 s on 16 vCPUs (AMD EPYC).", "rev-vdW-DF2 single points on 4 structures in the DFT code, with a search for lower electronic states (88 atoms): 345 s on 16 vCPUs (Intel Xeon).", "optB88-vdW single points on 4 structures in the DFT code, with a search for lower electronic states (88 atoms): 182 s on 16 vCPUs (AMD EPYC).", "HSE06-D3(BJ) single points on 4 structures in the DFT code, with a search for lower electronic states (88 atoms): 1,405 s on 16 vCPUs (AMD EPYC).", "r²SCAN+rVV10 force constants by finite differences in the DFT code, 6 runs (80 to 88 atoms): 162 to 1,511 s each on 16 vCPUs (AMD EPYC, Intel Xeon).", "r²SCAN+rVV10 force constants by finite differences in the DFT code (8 atoms): 513 s on 8 vCPUs (Intel Xeon).", "HSE06-D3(BJ) single point, with a search for lower electronic states (88 atoms): 366 s on 16 vCPUs (AMD EPYC).", "ωB97M-V single point, with a search for lower electronic states (88 atoms): 773 s on 16 vCPUs (AMD EPYC)."]}